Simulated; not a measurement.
{"formula": "Ag8SiS6", "space_group": "Pmn2_1", "property": "orbital make-up of the electronic states", "method": {"name": "r²SCAN, with Löwdin's projections of the states", "program": "our DFT code", "known_error": "In our tests on 61 crystals, our DFT code and VASP agreed within 0.05 eV on a centre and 1 point on a share nine times in ten, but another choice of orbitals often changes a share by 10 to 60% of itself, and typically moves a centre by 0.1 eV, or by 0.3 for an early metal's d and 0.7 for a metal's p."}, "notes": ["Our DFT code projects the states on free atoms' orbitals, made orthogonal by Löwdin's method, and our own script averages over energy, so counts and shares are approximate.", "A shell's centre is the mean energy of the middle 80% of its filled states, over all its element's atoms, and its marks are the means around their 10% and 90% points. Its count includes its share of the bonds, so a formally empty shell has one too.", "Energies are from the valence-band top, and states are counted down to −12 eV, or −17 for Si 3p and S 3p. A shell may have gaps between its marks, so its centre is a mean and needn't be a level. Weight in a distant band can pull a mark far out, and the centre too.", "The shares of the highest filled and the lowest empty state are means over any states that are degenerate with them. Those within 0.3 eV can differ, since a flatter band nearby can outweigh that state.", "The remaining notes are on the crystal's structure and ground state.", "r²SCAN puts Cu's and Ag's filled d levels too high, so such a compound's gap is typically 0.6 to 1.1 eV too narrow, and can close."], "caution": "Some of these results are doubtful; see the notes after them.", "structure": {"cell": {"a": 7.632, "b": 7.439, "c": 10.487}, "sites": [["Ag", "2a", 0, 0.1264, 0], ["Ag", "2a", 0, 0.2131, 0.4437], ["Ag", "4b", 0.2005, 0.6426, 0.1191], ["Ag", "4b", 0.2031, 0.6056, 0.8286], ["Ag", "4b", 0.2042, 0.0297, 0.2314], ["Si", "2a", 0, 0.7466, 0.4835], ["S", "2a", 0, 0.3062, 0.2122], ["S", "2a", 0, 0.5151, 0.6065], ["S", "2a", 0, 0.7883, 0.9662], ["S", "2a", 0, 0.9752, 0.607], ["S", "4b", 0.2321, 0.7456, 0.369]], "relaxed_in": "r²SCAN", "starting_structure": "a calculated one from the Alexandria database"}, "values": {"filled_shells": {"Ag 4d": {"electrons_per_atom": 9.8, "centre_eV": -3.53, "lower_mark_eV": -4.9, "upper_mark_eV": -1.9}, "Si 3p": {"electrons_per_atom": 2.2, "centre_eV": null, "lower_mark_eV": null, "upper_mark_eV": -2.6}, "S 3p": {"electrons_per_atom": 4.8, "centre_eV": -3.28, "lower_mark_eV": -5.8, "upper_mark_eV": -0.6}}, "shares_within_0.3_eV_of_the_valence_band_top_percent": {"S 3p": 60, "Ag 4d": 34, "the rest": 5}, "shares_within_0.3_eV_of_the_conduction_band_bottom_percent": {"S 3p": 20, "Ag 4d": 11, "the rest": 70}, "shares_of_the_highest_filled_state_percent": {"S 3p": 63, "Ag 4d": 33, "the rest": 4}, "shares_of_the_lowest_empty_state_percent": {"S 3p": 12, "Ag 4d": 11, "the rest": 77}}, "ground_state": {"method": "r²SCAN", "program": "our DFT code", "energy_above_hull_meV_per_atom": 0, "magnetic_order": "none"}, "notes_on_the_results": {"notes": ["Part of Si 3p lies far down, among the s bands, which pull its lower mark down to −13.3 eV, and can pull its centre too, which comes out at −7.47 eV, so neither is given as a value.", "The rest of the states lies in shells that aren't named, such as most elements' outer s, or in no orbital, as between the atoms. At the conduction-band bottom it is so large that the named shells are a poor description. Most metals' empty p shells aren't projected on, so their neighbours' counts and shares take in part of that weight."]}, "run_times": {"this_property": ["Our DFT code, r²SCAN single point with density of states (30 atoms, 48 k-points, 384-point k-mesh for the density of states): 6.4 min on 16 vCPUs (Intel Xeon)."]}}